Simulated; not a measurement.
{"property": "migration barrier of a dopant or an impurity", "host": "MoS2", "host_structure": "bulk 2H", "guest": "B", "defect": "interstitial B", "charge": 1, "unpaired_electrons": 0, "choice_of_charge": "A rough first look in r²SCAN tried the charges +3, +1 and −1. This one was taken as the lowest of those over part of the gap. It needn't be the stable one at a given Fermi level.", "definition": "The highest point of the lowest path that was found on which the guest can travel without end in at least one direction, counted from the defect's lowest form (a form is a relaxed local minimum), at a fixed charge and spin. As for diffusion in equilibrium, the path needn't pass through that form, though a guest that starts there has to get out of it first. The guest may take a host atom's site while that atom stays beside it (within 3.3 Å for the lowest form, unless the path has a lower one, and about 4.7 Å on the way, or 0.3 Å more in the larger cell). It leaves out the energy to form the defect, and any trapping at others.", "method": "Plane-wave PAW DFT in our DFT code, on the host's measured lattice (Physical Review B 65, 092105, 2002), with the supercell fixed and all atoms free, but for one far atom in each layer, whose two coordinates along the layer were fixed to keep the layers in register. Forms were relaxed from many starts and joined by climbing-image elastic bands, in r²SCAN at 420 eV, in 72 sites with one mean-value k-point. The search then went on from its low forms and hops in 192 sites with one mean-value k-point. In all it took 221 relaxations and 145 bands in r²SCAN. r²SCAN's barrier is from single points on the deciding structures, at 520 eV with 2×2×2 k-points. HSE06's adds to each of those the change from r²SCAN to HSE06 in the 72-site cell, where both relaxed the forms and the bands. HSE06 had no search of its own. The barrier has no spin polarisation. Single points at 420 eV, with the searches' k-points, then tested the lowest form and the highest saddle against r²SCAN's triplet and, if that lay under 2.5 eV above, against a start with opposite spins. Warnings about magnetism can come from those. A charged cell has a uniform background, and no correction, which would nearly cancel in a barrier. There is no zero-point, thermal, spin–orbit or added dispersion term.", "known_errors": "Against measured barriers of interstitials, r²SCAN missed 13 in covalent semiconductors, mostly silicon, by 0.11 eV on average (at worst 0.75 too low); 5 of H, Li and He in TiO₂, SnO₂ and In₂O₃ by 0.42 eV on average (at worst 1.15 too low); and 10 loosely measured ones, most in nitrides, by 0.43 eV on average (at worst 1.15 too low). HSE06 did about as well. None was of a halogen or in HfO₂, ZrO₂ or Al₂O₃, and a measured barrier can include trapping or be along a harder direction. The search can miss a lower form or path. A second one, with other random starts and twice the effort, moved 3 of 97 barriers by over 0.1 eV. VASP, on the same structures, came within 0.02 eV of 18 r²SCAN barriers of closed-shell defects in hosts with a gap, on average, and 0.11 at worst.", "migration_barrier_eV": {"r2SCAN": 0.49, "HSE06": 0.52}, "r2SCAN_barrier_is_for_travel": "within the (0 0 1) plane", "directions": {"about": "These are r²SCAN's as relaxed, and those by extent count from form A. Directions and planes are in the conventional cell, and stand for their equivalents, which together may span more dimensions than one path does. All but the lowest had a lighter search, and so are upper bounds.", "r2SCAN_barriers_by_extent_of_travel_eV": {"within the (0 0 1) plane": 0.49, "in all three dimensions": 0.83}}, "path": {"about": "Structures and energies here are r²SCAN's as relaxed, before the final single points, and energies count from form A. A letter stands for all of a form's copies by symmetry, and a hop may be taken either way. Up to five of the lowest forms are listed, with those on the path. Other atoms than those named may lie well off their sites.", "forms": {"A": {"r2SCAN_energy_eV": 0.0, "is": "B between the sites. Nearest to the guest are 3 S at 1.85 to 1.86 Å and 1 Mo at 2.12 Å."}, "B": {"r2SCAN_energy_eV": 0.07, "is": "B between the sites. Nearest to the guest are 3 S at 1.80 to 1.90 Å and 1 Mo at 2.07 Å."}, "C": {"r2SCAN_energy_eV": 0.17, "is": "B between the sites. Nearest to the guest are 2 S at 1.73 to 1.90 Å and 1 Mo at 2.01 Å."}, "D": {"r2SCAN_energy_eV": 0.23, "is": "B 0.7 Å from a site of S, with a displaced S atom 1.6 Å from it. Nearest to the guest are 1 S at 1.65 Å and 1 Mo at 1.98 Å."}, "E": {"r2SCAN_energy_eV": 0.25, "is": "B between the sites. Nearest to the guest are 3 S at 1.87 Å."}, "F": {"r2SCAN_energy_eV": 0.3, "is": "B between the sites. Nearest to the guest are 3 S at 1.83 Å."}}, "hops": [{"hop": 1, "between": ["A", "C"], "largest_moves": "B by 1.1 Å", "r2SCAN_energies_along_it_eV": [0.0, 0.08, 0.09, 0.24, 0.17]}, {"hop": 2, "between": ["C", "F"], "largest_moves": "B by 1.1 Å", "r2SCAN_energies_along_it_eV": [0.17, 0.26, 0.43, 0.49, 0.3], "is_the_highest": true}], "a_sequence_of_hops_that_repeats": [1, 2, 2, 1], "at_the_highest_saddle": "Nearest to the guest are 3 S at 1.81 to 1.95 Å."}, "other_spins_with_energies_over_this_lowest_form": [{"unpaired_electrons": 2, "lowest_form_eV": {"r2SCAN_in_the_smaller_cell": 0.3}, "top_of_its_path_eV": {"r2SCAN_in_the_smaller_cell": 0.92}}], "r2SCAN_as_relaxed_by_sites_in_the_supercell_eV": {"72": 0.46, "192": 0.49, "72, for the larger cell's form and saddle": 0.46}, "structures": {"about": "The cells are the host's measured ones. The atoms are those within 4.5 Å of the guest, in Å from it, as r²SCAN relaxed them. The saddle needn't lie beside the lowest form.", "space_group": "P6_3/mmc (194)", "conventional_cell_ang": [[3.169, 0.0, 0.0], [-1.585, 2.744, 0.0], [0.0, 0.0, 12.324]], "supercell_ang": [[12.676, 0.0, 0.0], [-6.338, 10.978, 0.0], [0.0, 0.0, 24.648]], "lowest_form": ["B 0.00 0.00 0.00", "S 0.00 1.83 0.31", "S 1.58 -0.91 0.31", "S -1.59 -0.92 0.31", "Mo 0.00 0.00 2.12", "S -0.01 0.00 -2.74", "S 3.19 1.84 0.41", "S 0.00 -3.69 0.41", "S -3.19 1.84 0.41", "Mo 1.61 2.72 1.98", "Mo 3.16 0.03 1.98", "Mo -1.61 2.72 1.99", "Mo 1.55 -2.76 1.99", "Mo -3.17 0.03 1.98", "Mo -1.56 -2.76 1.98", "S 1.61 -0.93 3.57", "S 0.00 1.86 3.57", "S -1.62 -0.93 3.57", "S 3.16 0.00 -2.68", "S 1.58 2.74 -2.68", "S 1.58 -2.74 -2.68", "S -1.58 2.74 -2.68", "S -1.59 -2.74 -2.68", "S -3.17 0.00 -2.68"], "highest_saddle": ["B 0.00 0.00 0.00", "S 0.30 -1.75 0.37", "S -1.47 1.09 0.21", "S 1.65 1.02 0.19", "Mo -1.54 -0.58 -1.62", "Mo 1.73 -0.77 -1.47", "Mo 0.02 2.01 -1.53", "S 0.09 -1.62 -3.02", "S -3.04 -1.60 -0.03", "S -1.50 -0.74 3.13", "S 1.65 1.07 -3.04", "S 1.68 -0.73 3.14", "S -1.54 1.18 -3.16", "S 0.09 2.01 3.13", "S 3.33 -1.67 0.05", "Mo 0.07 -3.47 -1.49", "S 0.08 3.83 0.03", "Mo -3.09 2.01 -1.53", "Mo 3.22 2.02 -1.51"]}, "warnings_in_any_run_including_those_set_aside": {"cutoff_below_recommended": "The cutoff of 420 eV is below the recommended 500 eV.", "neb_end_point": "The last end point has a residual force of 0.228 eV/Å, so the barrier from this end point is underestimated.", "neb_electronic_states": "The barrier may be based on energies from two different electronic states.", "lost_moment": "An atom or the cell lost its initial magnetic moment.", "changed_spin": "The magnetic moment of an atom or the cell changed by 0.2 Bohr magnetons between two SCF runs.", "changed_orbitals": "An atom's p, d or f electrons moved to other orbitals or atoms between two SCF runs.", "gap_may_close": "The band gap may be spurious or overestimated because this calculation uses exact exchange with too few k-points."}, "run_times": ["a first look at one charge, with several r²SCAN relaxations side by side, in our DFT code (73 atoms): 250 s on 16 vCPUs (AMD EPYC).", "a stretch of the search, which is many r²SCAN relaxations and elastic bands, in our DFT code, 7 runs (73 to 193 atoms): 2,120 to 6,802 s each on 16 vCPUs (AMD EPYC).", "r²SCAN single point, in our DFT code, 6 runs (73 atoms): 8 to 21 s each on 16 vCPUs (AMD EPYC).", "r²SCAN single point, at the higher cutoff and on the finer mesh, in our DFT code, 6 runs (193 atoms): 235 to 251 s each on 16 vCPUs (AMD EPYC).", "relaxations in r²SCAN and then in HSE06, in our DFT code, 3 runs (73 atoms): 94 to 103 s each on 16 vCPUs (AMD EPYC).", "elastic bands in r²SCAN and then in HSE06, with their ends' relaxations, in our DFT code, 3 runs (73 atoms): 364 to 575 s each on 16 vCPUs (AMD EPYC).", "HSE06 single point, in our DFT code (73 atoms): 77 s on 16 vCPUs (AMD EPYC).", "r²SCAN single points that test a closed shell against spin-polarised states, in our DFT code (193 atoms): 729 s on 16 vCPUs (AMD EPYC).", "r²SCAN and HSE06 single points that test a closed shell against spin-polarised states, in our DFT code, 2 runs (73 atoms): 590 to 662 s each on 16 vCPUs (AMD EPYC)."]}